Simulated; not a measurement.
{"material": "K(110) on Mo₂N(101) (anti-anatase structure)", "family": "metal films on ceramics with which they would react", "design": {"metal": "K(110)", "substrate": "Mo2N(101)"}, "interface": "K(110) on Mo₂N(101) (anti-anatase structure)", "metal_structure": "bcc", "model": "A clean film on a clean face, at 0 K. It is strained to a common cell with at least six of its atoms to a layer, and never to a smaller one or a multiple of that, even where the two lattices match, so it usually meets the face at many different sites. The work of adhesion is the work to part them, or twice the metal's surface energy if that is less. The contact angle follows from it by the Young–Dupré equation.", "method": "r²SCAN+rVV10 with PAW at 450 eV, in the DFT code. The learned potential PET-MAD searched for the face's reconstruction and the film's placing, and DFT relaxed the lowest that it found, with the ceramic's lower half held and the film's outer layers rigid. There is no dipole correction. Each material's crystal and surface energy, and an insulator's band edges, were calculated once beforehand, and aren't among this design's timed runs.", "check_against_measurements": {"summary": "This method failed its check. On 45 pairs that would react, changes in the work of adhesion were 1.3 J/m² from those of liquid drops, mostly read at second hand, where 0.45 was allowed and predicting none gives 0.94. Under half of the large changes had the right sign. The drops' works were divided by 0.78, for temperature. A real drop lies on the products of its reaction, while this film lies on the unreacted crystal. The angle was not scored, and the height and any barrier are unchecked.", "properties": {}}, "caution": "Some of these results are doubtful; see the notes after them.", "work_of_adhesion_J_per_m2": 0.26, "work_to_part_J_per_m2": 1.26, "work_to_part_before_sides_relax_J_per_m2": 1.36, "work_to_part_by_PET_MAD_J_per_m2": 1.1, "given_back_as_sides_relax_J_per_m2": {"film": 0.07, "ceramic": 0.04}, "contact_angle_degrees": 0, "metal_surface_energy_J_per_m2": 0.13, "ceramic_surface_energy_mean_of_both_faces_J_per_m2": 2.63, "first_layer_above_highest_ceramic_atom_angstrom": 2.01, "first_layer_to_nearest_ceramic_atom": {"K–Mo": {"least_angstrom": 3.37, "mean_angstrom": 3.5, "film_atoms": 6, "film_atoms_near_the_least": 6, "near_means_within_angstrom": 0.35}, "K–N": {"least_angstrom": 2.6, "mean_angstrom": 2.77, "film_atoms": 6, "film_atoms_near_the_least": 4, "near_means_within_angstrom": 0.35}}, "in_the_top_angstrom_of_a_cell_of_the_bare_face": "1 N and 1 Mo", "area_angstrom2": 114.3, "film_principal_strains": [-0.0187, -0.0229], "angle_as_laid_between_film_shortest_in_plane_bond_and_face_shortest_repeat_degrees": 19.4, "k_mesh": [3, 2, 1], "crystals": ["Mo₂N is indexed in I41/amd, with a = 4.248 Å, c = 7.903 Å, as DFT relaxed it. It started from the Crystallography Open Database's entry 1541975, which PET-MAD relaxed first."], "structure_relaxed_by_PET_MAD": {"cell_angstrom": [[-8.11, 3.839, 0.0], [-5.453, -11.518, 0.0], [0.0, 0.0, 35.101]], "elements": ["Mo", "Mo", "Mo", "Mo", "Mo", "Mo", "N", "N", "N", "N", "N", "N", "N", "N", "N", "N", "N", "N", "Mo", "Mo", "Mo", "Mo", "Mo", "Mo", "Mo", "Mo", "Mo", "Mo", "Mo", "Mo", "Mo", "Mo", "Mo", "Mo", "Mo", "Mo", "Mo", "Mo", "Mo", "Mo", "Mo", "Mo", "N", "N", "N", "N", "N", "N", "N", "N", "N", "N", "N", "N", "Mo", "Mo", "Mo", "Mo", "Mo", "Mo", "Mo", "Mo", "Mo", "Mo", "Mo", "Mo", "Mo", "Mo", "Mo", "Mo", "Mo", "Mo", "Mo", "Mo", "Mo", "Mo", "Mo", "Mo", "N", "N", "N", "N", "N", "N", "N", "N", "N", "N", "N", "N", "Mo", "Mo", "Mo", "Mo", "Mo", "Mo", "Mo", "Mo", "Mo", "Mo", "Mo", "Mo", "Mo", "Mo", "Mo", "Mo", "Mo", "Mo", "K", "K", "K", "K", "K", "K", "K", "K", "K", "K", "K", "K", "K", "K", "K", "K", "K", "K", "K", "K", "K", "K", "K", "K"], "positions_angstrom": [[-4.032, -7.499, 5.693], [-8.996, -7.499, 5.693], [-2.215, -3.659, 5.693], [-7.178, -3.659, 5.693], [-0.397, 0.18, 5.693], [-5.361, 0.18, 5.693], [-3.122, -5.582, 5.5], [-8.086, -5.582, 5.5], [-1.305, -1.743, 5.5], [-6.268, -1.743, 5.5], [-4.94, -9.421, 5.5], [-4.451, 2.096, 5.5], [-5.716, -6.705, 6.407], [-10.679, -6.705, 6.407], [-3.898, -2.866, 6.407], [-8.862, -2.866, 6.407], [-2.081, 0.973, 6.407], [-7.044, 0.973, 6.407], [-4.762, -4.809, 6.519], [-9.726, -4.809, 6.519], [-2.945, -0.969, 6.519], [-7.908, -0.969, 6.519], [-6.58, -8.648, 6.519], [-6.091, 2.87, 6.519], [-7.304, -5.95, 7.386], [-12.267, -5.95, 7.386], [-5.486, -2.111, 7.386], [-10.45, -2.111, 7.386], [-3.668, 1.728, 7.386], [-8.632, 1.728, 7.386], [-4.649, -7.211, 8.244], [-9.613, -7.211, 8.244], [-2.832, -3.372, 8.244], [-7.795, -3.372, 8.244], [-1.014, 0.467, 8.244], [-5.978, 0.467, 8.244], [-5.272, -4.564, 9.161], [-10.236, -4.564, 9.161], [-3.454, -0.724, 9.161], [-8.418, -0.724, 9.161], [-7.089, -8.403, 9.161], [-6.6, 3.115, 9.161], [-6.294, -6.432, 9.241], [-11.258, -6.432, 9.241], [-4.476, -2.593, 9.241], [-9.44, -2.593, 9.241], [-2.659, 1.246, 9.241], [-7.623, 1.246, 9.241], [-3.81, -7.596, 10.17], [-8.774, -7.596, 10.17], [-1.993, -3.756, 10.17], [-6.956, -3.756, 10.17], [-0.175, 0.083, 10.17], [-5.139, 0.083, 10.17], [-2.989, -5.634, 10.222], [-7.953, -5.634, 10.222], [-1.172, -1.795, 10.222], [-6.135, -1.795, 10.222], [-4.807, -9.474, 10.222], [-4.318, 2.044, 10.222], [-5.494, -6.781, 11.223], [-10.471, -6.804, 11.191], [-3.69, -2.966, 11.192], [-8.656, -2.96, 11.189], [-1.876, 0.878, 11.188], [-6.824, 0.899, 11.22], [-5.884, -4.25, 12.038], [-10.892, -4.281, 12.011], [-4.113, -0.441, 12.008], [-9.036, -0.418, 11.956], [-7.707, -8.096, 11.955], [-7.217, 3.432, 12.038], [-3.486, -5.406, 12.851], [-8.584, -5.323, 12.914], [-1.809, -1.484, 12.916], [-6.824, -1.473, 13.072], [-5.495, -9.153, 13.076], [-4.818, 2.276, 12.848], [-4.456, -7.351, 12.968], [-9.385, -7.314, 12.909], [-2.604, -3.476, 12.912], [-7.596, -3.469, 12.927], [-0.82, 0.371, 12.928], [-5.786, 0.329, 12.963], [-5.132, -4.682, 15.508], [-10.897, -5.467, 15.763], [-4.162, -1.635, 15.773], [-9.32, -1.514, 15.821], [-8.018, -9.198, 15.828], [-6.475, 2.996, 15.51], [-5.809, -6.303, 14.11], [-10.974, -6.798, 14.064], [-4.193, -2.965, 14.072], [-9.247, -2.754, 14.0], [-2.475, 1.083, 14.0], [-7.143, 1.377, 14.098], [-11.548, -3.992, 14.721], [-8.167, -7.617, 14.55], [-9.493, 0.065, 14.552], [-6.762, -3.875, 14.762], [-13.556, -7.713, 14.763], [-4.777, -0.152, 14.716], [-3.301, -5.405, 15.49], [-8.942, -5.302, 15.37], [-2.19, -1.465, 15.368], [-7.314, -1.511, 15.519], [-6.015, -9.187, 15.514], [-4.644, 2.277, 15.483], [-13.056, -10.305, 17.65], [-16.324, -6.981, 17.964], [-18.279, -10.764, 17.85], [-19.809, -14.212, 17.688], [-14.869, -14.614, 17.982], [-25.088, -14.566, 17.784], [-11.574, -7.238, 22.144], [-15.568, -5.186, 22.037], [-15.7, -9.829, 21.959], [-16.963, -14.082, 21.942], [-19.747, -7.958, 21.784], [-20.94, -12.152, 22.04], [-13.818, -8.527, 25.852], [-17.873, -6.607, 25.852], [-18.339, -11.086, 25.852], [-18.805, -15.565, 25.852], [-14.284, -13.006, 25.852], [-22.86, -13.646, 25.852], [-11.558, -7.247, 29.601], [-15.612, -5.327, 29.601], [-16.078, -9.806, 29.601], [-16.544, -14.286, 29.601], [-20.133, -7.887, 29.601], [-20.599, -12.366, 29.601]]}, "structure_relaxed_by_DFT": {"cell_angstrom": [[-8.11, 3.839, 0.0], [-5.453, -11.518, 0.0], [0.0, 0.0, 35.101]], "elements": ["Mo", "Mo", "Mo", "Mo", "Mo", "Mo", "N", "N", "N", "N", "N", "N", "N", "N", "N", "N", "N", "N", "Mo", "Mo", "Mo", "Mo", "Mo", "Mo", "Mo", "Mo", "Mo", "Mo", "Mo", "Mo", "Mo", "Mo", "Mo", "Mo", "Mo", "Mo", "Mo", "Mo", "Mo", "Mo", "Mo", "Mo", "N", "N", "N", "N", "N", "N", "N", "N", "N", "N", "N", "N", "Mo", "Mo", "Mo", "Mo", "Mo", "Mo", "Mo", "Mo", "Mo", "Mo", "Mo", "Mo", "Mo", "Mo", "Mo", "Mo", "Mo", "Mo", "Mo", "Mo", "Mo", "Mo", "Mo", "Mo", "N", "N", "N", "N", "N", "N", "N", "N", "N", "N", "N", "N", "Mo", "Mo", "Mo", "Mo", "Mo", "Mo", "Mo", "Mo", "Mo", "Mo", "Mo", "Mo", "Mo", "Mo", "Mo", "Mo", "Mo", "Mo", "K", "K", "K", "K", "K", "K", "K", "K", "K", "K", "K", "K", "K", "K", "K", "K", "K", "K", "K", "K", "K", "K", "K", "K"], "positions_angstrom": [[-4.032, -7.499, 5.693], [-8.996, -7.499, 5.693], [-2.215, -3.659, 5.693], [-7.178, -3.659, 5.693], [-0.397, 0.18, 5.693], [-5.361, 0.18, 5.693], [-3.122, -5.582, 5.5], [-8.086, -5.582, 5.5], [-1.305, -1.743, 5.5], [-6.268, -1.743, 5.5], [-4.94, -9.421, 5.5], [-4.451, 2.096, 5.5], [-5.716, -6.705, 6.407], [-10.679, -6.705, 6.407], [-3.898, -2.866, 6.407], [-8.862, -2.866, 6.407], [-2.081, 0.973, 6.407], [-7.044, 0.973, 6.407], [-4.762, -4.809, 6.519], [-9.726, -4.809, 6.519], [-2.945, -0.969, 6.519], [-7.908, -0.969, 6.519], [-6.58, -8.648, 6.519], [-6.091, 2.87, 6.519], [-7.304, -5.95, 7.386], [-12.267, -5.95, 7.386], [-5.486, -2.111, 7.386], [-10.45, -2.111, 7.386], [-3.668, 1.728, 7.386], [-8.632, 1.728, 7.386], [-4.649, -7.211, 8.244], [-9.613, -7.211, 8.244], [-2.832, -3.372, 8.244], [-7.795, -3.372, 8.244], [-1.014, 0.467, 8.244], [-5.978, 0.467, 8.244], [-5.272, -4.564, 9.161], [-10.236, -4.564, 9.161], [-3.454, -0.724, 9.161], [-8.418, -0.724, 9.161], [-7.089, -8.403, 9.161], [-6.6, 3.115, 9.161], [-6.294, -6.432, 9.241], [-11.258, -6.432, 9.241], [-4.476, -2.593, 9.241], [-9.44, -2.593, 9.241], [-2.659, 1.246, 9.241], [-7.623, 1.246, 9.241], [-3.81, -7.596, 10.17], [-8.774, -7.596, 10.17], [-1.993, -3.756, 10.17], [-6.956, -3.756, 10.17], [-0.175, 0.083, 10.17], [-5.139, 0.083, 10.17], [-2.989, -5.634, 10.222], [-7.953, -5.634, 10.222], [-1.172, -1.795, 10.222], [-6.135, -1.795, 10.222], [-4.807, -9.474, 10.222], [-4.318, 2.044, 10.222], [-5.474, -6.796, 11.191], [-10.456, -6.806, 11.167], [-3.676, -2.967, 11.168], [-8.623, -2.935, 11.155], [-1.842, 0.905, 11.154], [-6.803, 0.883, 11.191], [-5.895, -4.251, 12.01], [-10.893, -4.276, 11.986], [-4.112, -0.436, 11.986], [-9.049, -0.427, 11.956], [-7.72, -8.106, 11.956], [-7.224, 3.429, 12.01], [-3.552, -5.374, 12.827], [-8.602, -5.28, 12.924], [-1.823, -1.44, 12.923], [-6.797, -1.496, 13.01], [-5.467, -9.175, 13.01], [-4.881, 2.304, 12.827], [-4.475, -7.338, 12.957], [-9.414, -7.316, 12.9], [-2.633, -3.477, 12.9], [-7.602, -3.475, 12.933], [-0.822, 0.365, 12.93], [-5.804, 0.34, 12.956], [-5.177, -4.746, 15.493], [-10.883, -5.478, 15.706], [-4.106, -1.637, 15.71], [-9.362, -1.532, 15.784], [-8.04, -9.213, 15.786], [-6.509, 2.937, 15.493], [-5.833, -6.351, 14.119], [-11.0, -6.744, 14.018], [-4.219, -2.906, 14.019], [-9.265, -2.731, 13.921], [-2.486, 1.108, 13.919], [-7.164, 1.329, 14.116], [-11.546, -3.98, 14.681], [-8.219, -7.604, 14.543], [-9.548, 0.076, 14.544], [-6.807, -3.858, 14.787], [-13.591, -7.697, 14.784], [-4.766, -0.141, 14.68], [-3.35, -5.402, 15.507], [-8.953, -5.324, 15.393], [-2.176, -1.486, 15.391], [-7.394, -1.507, 15.489], [-6.072, -9.188, 15.487], [-4.682, 2.279, 15.504], [-13.083, -10.298, 17.66], [-16.353, -7.021, 17.923], [-18.4, -10.718, 17.801], [-19.848, -14.173, 17.672], [-14.951, -14.66, 17.939], [-25.201, -14.526, 17.784], [-11.557, -7.218, 22.114], [-15.582, -5.223, 21.952], [-15.764, -9.872, 21.917], [-16.931, -14.122, 21.934], [-19.817, -7.952, 21.833], [-20.932, -12.187, 22.02], [-13.815, -8.519, 25.818], [-17.87, -6.6, 25.818], [-18.336, -11.079, 25.818], [-18.801, -15.558, 25.818], [-14.281, -12.998, 25.818], [-22.856, -13.638, 25.818], [-11.554, -7.24, 29.567], [-15.609, -5.32, 29.567], [-16.075, -9.799, 29.567], [-16.541, -14.278, 29.567], [-20.13, -7.879, 29.567], [-20.596, -12.359, 29.567]]}, "work_of_adhesion_is_capped": "The calculated work to part is larger than the metal's own work of cohesion, so the work of adhesion is the latter. The work to part is the interface's, and a margin of under about 0.1 J/m² doesn't settle which would break first.", "notes_on_the_results": {"warnings": ["The first layer's atoms have moved sideways against one another by 1.7 Å in rms, so that layer has turned or rearranged under the rest of the film, and the results are for that structure. In PET-MAD this placing takes 1.10 J/m² to part, against a median of 1.07 for all 16.", "By PET-MAD's energies of known phases, these two would react, by 0.07 eV an atom. This is their contact before any new phase has grown."]}, "run_times": ["search of a film's placings with PET-MAD (132 atoms): 154 s on 16 vCPUs (AMD EPYC).", "r²SCAN+rVV10 relaxation of a slab, 5 runs (24 to 132 atoms): 24 to 863 s each on 16 vCPUs (Intel Xeon)."]}